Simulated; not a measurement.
{"formula": "NaYI4", "space_group": "P2/m", "property": "orbital make-up of the electronic states", "method": {"name": "r²SCAN+rVV10, with Löwdin's projections of the states", "program": "our DFT code", "known_error": "In our tests on 61 crystals, our DFT code and VASP agreed within 0.05 eV on a centre and 1 point on a share nine times in ten, but another choice of orbitals often changes a share by 10 to 60% of itself, and typically moves a centre by 0.1 eV, or by 0.3 for an early metal's d and 0.7 for a metal's p."}, "notes": ["Our DFT code projects the states on free atoms' orbitals, made orthogonal by Löwdin's method, and our own script averages over energy, so counts and shares are approximate.", "A shell's centre is the mean energy of the middle 80% of its filled states, over all its element's atoms, and its marks are the means around their 10% and 90% points. Its count includes its share of the bonds, so a formally empty shell has one too.", "Energies are from the valence-band top, and states are counted down to −17 eV. A shell may have gaps between its marks, so its centre is a mean and needn't be a level. Weight in a distant band can pull a mark far out, and the centre too.", "The shares of the highest filled and the lowest empty state are means over any states that are degenerate with them. Those within 0.3 eV can differ, since a flatter band nearby can outweigh that state.", "The rest of the states lies in shells that aren't named, such as most elements' outer s, or in no orbital, as between the atoms. Most metals' empty p shells aren't projected on, so their neighbours' counts and shares take in part of that weight.", "The d shell of Y is wide enough to take in part of the neighbours' states, so its weight in the filled states can be too high.", "These states are calculated without spin–orbit coupling, which would split I 5p.", "The remaining notes are on the crystal's structure and ground state.", "The gap of a halide in r²SCAN+rVV10 is typically 25 to 35% too narrow, by our tests.", "With spin–orbit coupling a gap in r²SCAN+rVV10 is usually too narrow, so it needn't be nearer the real one than the gap without."], "caution": "The crystal's structure or ground state is in some doubt; see the notes after the results.", "structure": {"cell": {"a": 6.921, "b": 4.395, "c": 7.709, "beta": 90.09}, "sites": [["Na", "1a", 0, 0, 0], ["Y", "1f", 0, 0.5, 0.5], ["I", "2m", 0.2556, 0, 0.6567], ["I", "2n", 0.2515, 0.5, 0.1848]], "relaxed_in": "r²SCAN+rVV10", "starting_structure": "a calculated one from the Alexandria database"}, "values": {"filled_shells": {"Y 4d": {"electrons_per_atom": 1.8, "centre_eV": null, "lower_mark_eV": null, "upper_mark_eV": -0.9}, "I 5p": {"electrons_per_atom": 5.4, "centre_eV": -1.39, "lower_mark_eV": -2.6, "upper_mark_eV": -0.4}}, "shares_within_0.3_eV_of_the_valence_band_top_percent": {"I 5p": 98, "Y 4d": 1, "the rest": 1}, "shares_within_0.3_eV_of_the_conduction_band_bottom_percent": {"Y 4d": 86, "I 5p": 7, "the rest": 7}, "shares_of_the_highest_filled_state_percent": {"I 5p": 99, "the rest": 1}, "shares_of_the_lowest_empty_state_percent": {"Y 4d": 87, "I 5p": 5, "the rest": 8}}, "ground_state": {"method": "r²SCAN+rVV10", "program": "our DFT code", "energy_above_hull_meV_per_atom": 15, "magnetic_order": "none"}, "notes_on_the_results": {"notes": ["Part of Y 4d lies far down, among the s bands, which pull its lower mark down to −9.7 eV, and can pull its centre too, which comes out at −2.47 eV, so neither is given as a value.", "The remaining notes are on the crystal's structure and ground state.", "Learned potentials relaxed some other structures of this formula and put them higher, and DFT didn't calculate them, so one may still be lower."]}, "run_times": {"this_property": ["Our DFT code, r²SCAN+rVV10 single point with density of states (6 atoms, 96 k-points, 832-point k-mesh for the density of states): 28 s on 16 vCPUs (Intel Xeon)."]}}